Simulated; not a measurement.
{"formula": "LiVO3", "space_group": "C2/c", "property": "refractive index and optical absorption", "method": {"name": "r²SCAN by independent particles, moved to HSE06's gap, without excitons, local fields, phonons or spin–orbit coupling", "program": "dft", "known_error": "In our tests on 54 crystals with direct gaps over 1.2 eV, it missed the refractive index measured below the gap by 3% on average, while Abbe numbers were about a quarter too high, and absorption near the edge was often only half the measured."}, "notes": ["The onsets share the error of HSE06's gap. In our tests on 35 oxides of early transition metals to which it gave over 4 eV, HSE06's gap was always wider than the measured one, mostly an edge of absorption, by 1.0 eV on average.", "Coordinates of k are in the reciprocal axes of the conventional cell.", "The remaining notes are on the crystal's structure and ground state.", "In a chromate or an alkali metal's vanadate, the gap in r²SCAN can be too wide, as four were by 15 to 23% in our tests."], "structure": {"cell": {"a": 10.228, "b": 8.348, "c": 5.838, "beta": 111.24}, "sites": [["Li", "4e", 0, 0.0794, 0.25], ["Li", "4e", 0, 0.7214, 0.25], ["V", "8f", 0.2149, 0.4047, 0.2357], ["O", "8f", 0.1119, 0.1116, 0.6635], ["O", "8f", 0.1475, 0.4707, 0.9224], ["O", "8f", 0.1478, 0.2266, 0.221]], "relaxed_in": "r²SCAN", "starting_structure": "a calculated one from the Materials Project"}, "values": {"refractive_index_at_long_wavelengths": 2.01, "electronic_permittivity": 4.05, "refractive_index_at_589_nm": 2.07, "refractive_index_at_589_nm_by_polarisation": {"at 5° from c": 1.97, "along b": 2.11, "nearly perpendicular to the bc plane": 2.13}, "birefringence_at_long_wavelengths": 0.154, "birefringence_at_589_nm": 0.159, "abbe_number": 23, "onset_of_direct_absorption_at_1_per_μm_eV": 4.78, "onset_above_band_gap_eV": 0.12, "onset_of_direct_absorption_at_10_per_μm_eV": 4.84, "direct_absorption_at_589_nm_per_μm": 0, "efficiency_of_an_ideal_solar_cell_0.5_μm_thick_by_direct_absorption_percent": 0.0}, "ground_state": {"method": "r²SCAN", "program": "dft", "energy_above_hull_meV_per_atom": 0, "magnetic_order": "none"}, "notes_on_the_results": {"notes": ["Every transition is moved up by 1.24 eV, which makes the least direct gap 4.78 eV, as in HSE06. The band gap in HSE06 is 4.65 eV, and without phonons nothing is absorbed between the two.", "The transition across r²SCAN's least direct gap, at a point near k = (0.2, 0.02, −0.35), is forbidden or nearly so: its Kane energy 2|p|²/m is under 0.01 eV. The first transition at that point whose mean Kane energy is 1 eV or more lies 1.84 eV higher. But absorption is strong just above that gap, so the transition across the least direct gap doesn't describe the edge.", "The polarisations' onsets lie close together: their spread, from where one reaches 1 per μm to where all do, is 0.01 eV.", "Up to 12 eV, the mean ε₂, smoothed, has peaks of 5.1 at 5.4 eV, 6.1 at 6.0 eV and 5.6 at 9.0 eV."]}, "run_times": {"this_property": ["HSE06 single point with band energies (20 atoms, 30 k-points, bands at 7 k-points): 22 s on 16 vCPUs (Intel Xeon).", "r²SCAN single point with independent-particle optics, 2 runs (20 atoms, 75 k-points): 19 s (1 k-point for the optics, 53 empty bands) and 8.5 min (74 empty bands) on 4 vCPUs (AMD EPYC).", "Together these used 41 vCPU-minutes."]}}